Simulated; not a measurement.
{"formula": "Ag3InAl2Se6", "space_group": "I-4", "property": "Seebeck coefficient against doping and temperature", "of": {"carriers": "holes"}, "method": {"name": "Boltzmann equation at a constant relaxation time, on r²SCAN's bands with spin–orbit coupling and without rVV10", "program": "The DFT code and BoltzTraP2 26.3.1", "known_error": "In our only tests with gaps over 1 eV in r²SCAN, on three oxides and TiCoSb, whose gaps reach 2.2 eV, it fell short of all 14 measured coefficients, typically by a third. Our checks add no k-points between the lines that a note describes, so a value can occasionally be off by several times what they show, above all where many bands cross near an edge, as in a supercell."}, "notes": ["Each mass is that of one parabolic band with as many holes and the same conductivity or Seebeck coefficient.", "The values without an axis are for grains of all orientations side by side.", "While one sign of carrier conducts, the coefficient depends on how the relaxation time changes with energy, and not on its length. The second set of values has scattering in proportion to the density of states, which in doped crystals missed measurements by more, nearly always falling short, and sometimes had the wrong sign.", "The highest power factor is sought among the dopings of 10¹⁷ to 10²¹ per cm³ that give the coefficient the carriers' own sign, and leave the Fermi level within 0.5 eV of the gap.", "Doping only moves the Fermi level in the static crystal's bands, which is crude at 10²¹ per cm³. Phonon drag and polarons are left out, and whether the crystal can be so doped or so heated isn't calculated.", "The remaining notes are on the crystal's structure and ground state.", "r²SCAN+rVV10 puts Cu's and Ag's filled d levels too high, so such a compound's gap is typically 0.6 to 1.1 eV too narrow, and can close."], "caution": "Some of these results are doubtful; see the notes after them.", "structure": {"cell": {"a": 6.024, "c": 33.53}, "sites": [["Ag", "2a", 0, 0, 0], ["Ag", "2c", 0, 0.5, 0.25], ["Ag", "4e", 0, 0, 0.3365], ["Ag", "4f", 0, 0.5, 0.5792], ["In", "4e", 0, 0, 0.166], ["Al", "2b", 0, 0, 0.5], ["Al", "2d", 0, 0.5, 0.75], ["Al", "4f", 0, 0.5, 0.0804], ["Se", "8g", 0.2134, 0.2517, 0.4601], ["Se", "8g", 0.2269, 0.2609, 0.12], ["Se", "8g", 0.2319, 0.2677, 0.7902]], "relaxed_in": "r²SCAN+rVV10", "starting_structure": "a guess, made by putting other elements into another crystal's structure, and relaxing or resizing it with learned potentials"}, "values": {"net_doping_per_cm3": [1e+18, 1e+19, 1e+20, 1e+21], "seebeck_coefficient_microvolt_per_K": {"300 K": [534, 342, 181, 81], "600 K": [682, 484, 294, 130], "900 K": [731, 546, 350, 165]}, "seebeck_coefficient_with_scattering_by_density_of_states_microvolt_per_K": {"300 K": [422, 228, 68, 4], "600 K": [561, 364, 175, 41], "900 K": [238, 438, 249, 84]}, "seebeck_coefficient_by_axis_microvolt_per_K": {"a": {"300 K": [562, 368, 198, 86], "600 K": [697, 499, 306, 136], "900 K": [741, 555, 358, 170]}, "c": {"300 K": [497, 305, 150, null], "600 K": [null, null, null, null], "900 K": [null, null, null, null]}}, "conductivity_over_relaxation_time_1e18_per_ohm_m_s": {"300 K": [0.027, 0.27, 2.3, 13], "600 K": [0.016, 0.15, 1.5, 11], "900 K": [0.011, 0.11, 1.1, 8.7]}, "conductivity_over_relaxation_time_by_axis_1e18_per_ohm_m_s": {"a": {"300 K": [0.024, 0.23, 2.2, 15], "600 K": [0.016, 0.16, 1.5, 12], "900 K": [0.012, 0.12, 1.1, 9.7]}, "c": {"300 K": [0.035, 0.33, 2.4, null], "600 K": [null, null, null, null], "900 K": [null, null, null, null]}}, "undoped_seebeck_coefficient_microvolt_per_K": {"600 K": -863, "900 K": -600}, "undoped_seebeck_coefficient_with_scattering_by_density_of_states_microvolt_per_K": {"600 K": -1018, "900 K": -658}, "undoped_seebeck_coefficient_by_axis_microvolt_per_K": {"a": {"600 K": -855, "900 K": -591}, "c": {"600 K": -879, "900 K": -618}}, "undoped_conductivity_over_relaxation_time_1e18_per_ohm_m_s": {"600 K": 3.3e-05, "900 K": 0.0036}, "undoped_conductivity_over_relaxation_time_by_axis_1e18_per_ohm_m_s": {"a": {"600 K": 3.3e-05, "900 K": 0.0036}, "c": {"600 K": 3.4e-05, "900 K": 0.0037}}, "undoped_carriers_of_each_sign_per_cm3": {"600 K": 180000000000000.0, "900 K": 2.3e+16}, "fermi_level_below_the_valence_band_top_eV": {"300 K": [-0.09, -0.03, 0.04, 0.15], "600 K": [-0.27, -0.15, -0.03, 0.12], "900 K": [-0.48, -0.3, -0.12, 0.08]}, "conductivity_mass_in_electron_masses": {"300 K": [1.0, 1.1, 1.2, 2.1], "600 K": [1.8, 1.8, 1.9, 2.6], "900 K": [2.6, 2.6, 2.7, 3.3]}, "seebeck_mass_in_electron_masses": {"300 K": [1.4, 1.4, 1.8, 2.8], "600 K": [2.2, 2.2, 2.2, 2.5], "900 K": [2.3, 2.3, 2.3, 2.3]}, "highest_power_factor_over_relaxation_time_1e10_W_per_m_K2_s": {"300 K": 9.2, "600 K": 19, "900 K": 24}, "doping_at_that_power_factor_per_cm3": {"300 K": 5e+20, "600 K": 6e+20, "900 K": 8e+20}, "seebeck_coefficient_at_that_power_factor_microvolt_per_K": {"300 K": 103, "600 K": 163, "900 K": 182}, "gap_of_these_bands_eV": 1.24}, "ground_state": {"method": "r²SCAN+rVV10", "program": "dft", "energy_above_hull_meV_per_atom": 1, "magnetic_order": "none"}, "notes_on_the_results": {"notes": ["The undoped crystal's own electrons and holes change the coefficient by 10 μV/K or more up to 10¹⁸ per cm³ at 900 K, and the second set's often at heavier doping and lower temperature too. Those values hang on the gap, and on giving electrons and holes the same relaxation time. r²SCAN usually makes a gap too narrow. HSE06 gives these bands a gap of 1.75 eV.", "The bands have a gap of 1.24 eV, against a gap of 1.28 eV without spin–orbit coupling.", "The sums count the calculated bands' states within 1.2 eV of the band edges, with BoltzTraP2's limit on the Fermi function's argument (fd._FD_XMAX) set to 60. For the second set, our script finds the mean squared velocity at each energy in bins of 0.005 meV, on up to eight randomly shifted k-meshes.", "BoltzTraP2 interpolated the bands from 306 k-points that symmetry leaves distinct, and misses further points near the edges by about 4 meV. The crystal's lattice planes lie up to 16.8 Å apart, so each k-point near a band edge was put on a line of 16 across the zone, at right angles to those planes. As a check, the sums were repeated with lines of half as many, and with a Fourier series that is smoother from one line to the next, each time with other random shifts. That changes the given tables of Seebeck coefficients and conductivities by 5% or less, with a coefficient's size taken as at least 86 μV/K and at most 500. Any that it changes by over 5%, or doesn't give, is null, as is an axis's coefficient wherever its conductivity is. So is any mass or power factor that rests on one, or itself changes by over 10%, or whose best doping isn't settled.", "The undoped values hang on the gap, and the coefficient above all on the assumption that electrons and holes have the same relaxation time. At 600 and 900 K they hold only for a perfect crystal, since a real one's defects can outnumber so few carriers. At 300 K so few carriers cross the gap that they aren't given."]}, "run_times": {"this_property": ["r²SCAN single point (24 atoms, 25 k-points): 26 s on 4 vCPUs (AMD EPYC).", "r²SCAN single point (24 atoms, 72 k-points): 22 s on 16 vCPUs (AMD EPYC).", "r²SCAN single point with band energies, 2 runs (24 atoms, 25 k-points): 26 s (bands at 13 k-points) and 31 s (bands at 32 k-points) on 16 vCPUs (AMD EPYC).", "r²SCAN+SOC single point with band energies, 4 runs (24 atoms, 25 k-points): from 41 s (bands at 3 k-points) to 4.3 min (bands at 55 k-points) on 16 vCPUs (Intel Xeon), summing to 8.4 min.", "r²SCAN+SOC single point with band energies, 2 runs (24 atoms, 25 k-points): 5.5 min (bands at 117 k-points) and 14 min (bands at 116 k-points) on 16 vCPUs (Intel Xeon).", "BoltzTraP2, band interpolation and Boltzmann transport, 3 runs (24 atoms, 28 bands): from 25 s (306 irreducible k-points) to 35 s (171 irreducible k-points) on 4 vCPUs (AMD EPYC), summing to 91 s.", "Together these used 8.0 vCPU-hours."]}}